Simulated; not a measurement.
{"film": "amorphous In–Ga–Zn oxide (In:Ga:Zn = 2:1:3)", "defect": "an oxygen vacancy", "method": "Plane-wave PAW DFT in VASP 6.6.1, with the potentials In_d, Ga_d_GW, Zn, O and H, at 450 eV, in a periodic amorphous cell of about 72 metal atoms, made self-consistent at the one k-point (¼, ¼, ¼). Each run begins with a rough one in PBEsol, which in a charged cell gives a BRMIX warning, as it starts from neutral atoms. Every run is a single point at a structure that r²SCAN relaxed in our DFT code, in a cell that a learned potential had quenched. A defect's structure is a minimum from a search about one site. It needn't be the lowest there, nor its charge the stable one. The cell has one defect for about 100 O, and a uniform background cancels any charge. Its O are matched to the perfect film's by the least movement, which also names any vacant site, and a distance from the defect is from the nearest of that site and its H. r²SCAN and LAK are meta-GGAs, and HSE06 is a screened hybrid. A shift is a core electron's binding energy, as XPS sees it, less its element's mean in the perfect cell. An initial-state shift has no hole, and is that of the depth of r²SCAN's 1s level, for the metals too. A shift with the hole comes from the cost in total energy of taking an electron from one atom's O 1s, In 3d, Ga 2p or Zn 2p shell and out of the cell, while the valence electrons relax, without spin, and the atoms and the other core electrons are held. That cost less the 1s level's depth is set against its mean over eight O, or two atoms of that metal, drawn at random from the perfect cell, and the difference is added to the initial-state shift. A defect's cell is aligned with the perfect one on the levels of the half of the atoms that lie furthest from the defect. The atoms described are any hydroxyl's O, the nearest metal to any H on metal and, where electrons are trapped, the nearby metal or pair of metals whose spheres gain most s electrons in r²SCAN. Beside an H, those must also match the metals that hold the electrons in our DFT code. If that leaves no O or no metal, the most changed one is added, which is that within 4 Å whose 1s level the defect moves most, up or down. In, Ga and Zn count as bonded to O within 2.65, 2.35 and 2.5 Å, and to H within 2.45, 2.2 and 2.25, and H to O within 1.3.", "film's_making": "The film is modelled by 7 cubic, periodic and stoichiometric cells of 162 atoms, with no surface and no hydrogen of their own. A learned potential cooled each from a melt, at 10 K/ps from 1,900 to 700 K, at no pressure. 3 more of this film's cells were dropped for beginning to crystallise. r²SCAN relaxed the cells to zero pressure, though a cube keeps a shear stress of about 1 GPa, and aged them: it put a vacancy (neutral, and +2) or a proton at each O, or a hydride beside each metal atom, relaxed, undid that and relaxed again, and kept any form that was over 0.04 eV lower with no O–O or metal–metal bond. A wider search can still find lower ones. A sputtered or ALD film isn't made so, and its structure may differ.", "known_errors": "An initial-state shift can have the wrong sign beside a defect: in our first 450 or so defects, r²SCAN's hole added 0.4 to 1.0 eV at a hydroxyl, and took 0.3 to 1.0 eV from a metal with trapped electrons, 0.2 ± 0.1 from a hydride's metal and 0.1 ± 0.2 from an O beside a vacancy. Beside a charged defect that was alone, with no free carriers, the shifts would be roughly 0.2 eV higher for each positive charge and lower for each negative one, which can be 100% of them, and that isn't added. The few drawn atoms leave the zero of the shifts with a hole unsure by about 0.04 eV, or 8% of a shift of 0.5 eV. In five defects' cells, a cutoff of 600 eV or four k-points moved r²SCAN's shifts by at most 0.01 eV, or 2% of their mean size. Between gases, such shifts were within about 5% of those of PySCF with all electrons, though each metal had only two or three gases. No larger cell was tried, and no second code has repeated a film.", "lab_check": "Against hydroxyls' measured O 1s shifts in eight crystalline hydroxides and oxyhydroxides, r²SCAN's were 14% (0.16 eV) off on average, mostly too small, which passes our bar of 25%. LAK's and HSE06's were 12% off. In amorphous InGaZnO₄, ZnGa₂O₄ and ZnAl₂O₄, seven separations of O 1s from a metal's line, less the same in that metal's own oxide, were 92% (0.23 eV) off in r²SCAN, which misses that bar, though the sources themselves scatter by 0.1 to 0.3 eV. The shifts of metal–metal bonds in GaSe and InSe had the right sign and were 33% too small, but are too few for a test. No shift at a vacancy or a hydride was checked.", "series": "XPS shifts: oxygen vacancies in amorphous In–Ga–Zn oxide (In:Ga:Zn = 2:1:3)", "cell": {"name": "cell 2, site 155", "atoms_with_no_defect": "In24 Ga12 Zn36 O90", "side_Å": 12.63, "film's_density_g/cm³": 6.06}, "charge": "+2", "metals_about_the_vacant_site_in_the_perfect_film": "InGaZn2", "atoms_within_4_Å_of_the_defect_or_described_below,_by_their_numbers_in_this_cell,_xyz_in_Å": "the vacant site: 0.00 0.00 0.00; Zn 36: -1.62 0.23 1.31; Zn 38: 0.86 1.86 0.53; O 87: 0.88 1.42 -1.34; In 3: 1.55 -1.64 0.68; O 100: -0.21 1.36 2.06; Ga 26: 1.24 -0.21 -2.24; O 85: -0.36 -2.57 0.20; O 126: -2.59 -0.52 -0.24; O 136: 2.58 0.68 0.96; O 149: 2.17 -1.41 -1.19; In 8: -1.76 -1.91 -1.48; O 128: 0.71 -1.47 2.52; O 105: -0.16 -1.47 -2.69; Zn 64: 0.56 0.20 3.49; O 81: -2.35 -1.28 2.36; Zn 55: -1.10 -2.79 2.05; O 144: -2.86 1.77 1.42; Zn 71: 3.50 1.46 -0.64; O 114: -2.73 1.66 -2.38", "atoms": [{"line": "O 1s of atom 100", "is": "the most changed O within 4 Å", "neighbours_(and_how_many_O_each_metal_has)": "Zn at 1.93 Å (4 O), Zn at 1.96 Å (4 O), Zn at 2.00 Å (4 O), In at 2.29 Å (5 O)", "from_the_defect_Å": 2.48, "in_the_perfect_film": "Zn at 1.95 Å (4 O), Zn at 2.02 Å (5 O), Zn at 2.11 Å (5 O), In at 2.19 Å (5 O)", "moved_from_there_Å": 0.78, "initial-state_shift_in_r²SCAN_eV": 0.48, "of_which_the_change_from_the_perfect_film_eV": 0.49, "shift_with_the_hole_eV": {"r²SCAN": 0.41, "LAK": 0.41, "HSE06": 0.41}}, {"line": "In 3d of atom 3", "is": "the most changed metal within 4 Å", "neighbours": "O at 1.99, 2.02, 2.12, 2.18 and 2.56 Å; nearest metal Zn at 3.20 Å", "from_the_defect_Å": 2.36, "in_the_perfect_film": "O at 2.03, 2.05, 2.16, 2.18 and 2.19 Å; nearest metal Ga at 3.07 Å", "moved_from_there_Å": 0.25, "initial-state_shift_in_r²SCAN_eV": -0.03, "of_which_the_change_from_the_perfect_film_eV": 0.65, "shift_with_the_hole_eV": {"r²SCAN": -0.06, "LAK": -0.1, "HSE06": -0.05}}], "other_atoms_within_4_Å": {"columns": "the atom (and its neighbours), its distance from the defect in Å, its initial-state shift in r²SCAN, and the change in that from the perfect film, in eV", "rows": ["Zn 36 (4 O) 2.10 0.28 0.34", "Zn 38 (4 O, was 5 O) 2.11 0.55 0.47", "O 87 (GaZn2, was Ga2Zn2) 2.14 0.17 -0.27", "Ga 26 (4 O, was 5 O) 2.57 -0.09 -0.14", "O 85 (In2Zn2) 2.60 -0.30 0.18", "O 126 (In2Zn2) 2.66 0.12 0.34", "O 136 (InGaZn2, was GaZn2) 2.83 0.67 0.31", "O 149 (InGaZn) 2.85 -0.36 0.32", "In 8 (5 O) 2.99 -0.21 0.02", "O 128 (In2Zn2) 3.00 -0.02 0.30", "O 105 (In2GaZn) 3.06 -0.03 -0.07", "Zn 64 (4 O) 3.54 0.07 0.10", "O 81 (InZn3) 3.57 0.15 0.01", "Zn 55 (5 O) 3.63 -0.21 -0.05", "O 144 (In2Zn2) 3.65 -0.25 -0.19", "Zn 71 (4 O) 3.85 0.26 -0.01", "O 114 (In2Ga) 3.99 -0.34 -0.06"]}, "initial-state_shifts_in_r²SCAN_of_the_cell's_89_O": {"mean_change_from_the_perfect_film_of_the_11_within_4_Å_eV": 0.12, "greatest_eV": {"here": 0.84, "at_the_same_sites_in_the_perfect_film": 0.79}, "number_over_+0.8_eV": {"here": 1, "at_the_same_sites_in_the_perfect_film": 0}}, "rough_addition_to_the_shifts_beside_the_defect_if_it_were_alone,_with_no_background_or_free_carriers,_as_a_point_charge_in_the_film's_calculated_static_permittivity_eV": 0.37, "mean_seconds_for_one_hole_on_16_vCPUs,_with_the_last_two_starting_from_r²SCAN's_orbitals": {"the start in PBEsol": 236, "r²SCAN": 384, "LAK": 471, "HSE06": 2732}, "run_times": ["r²SCAN ground state, with core levels and field gradients, in VASP, 2 runs (161 to 162 atoms): 604 to 1,687 s each on 16 vCPUs (AMD EPYC, Intel Xeon).", "single points with a core hole in r²SCAN, then LAK, then HSE06, in VASP, 2 runs (161 atoms): 3,353 to 4,296 s each on 16 vCPUs (AMD EPYC).", "LAK ground state, with core levels and field gradients, in VASP (161 atoms): 730 s on 16 vCPUs (AMD EPYC).", "HSE06 ground state, with core levels and field gradients, in VASP (161 atoms): 3,527 s on 16 vCPUs (AMD EPYC)."]}